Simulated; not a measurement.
{"formula": "MgIn4Sn", "space_group": "C2/c", "property": "plasma frequency and Fermi velocity", "method": {"name": "r²SCAN", "program": "The DFT code and BoltzTraP2 26.3.1", "known_error": "In our tests on 28 metals, its plasma frequencies missed the measured ones by 13% in the median and were mostly too high, most of all in the magnets Fe and FeSn, at 1.7 and 2.6 times the measured."}, "notes": ["BoltzTraP2 interpolated the bands from 11771 irreducible k-points. The sums over the Fermi surface are at 300 K, without spin–orbit coupling. The plasma frequency is Drude's, unscreened. All electrons are taken to have one mean free path λ, which isn't calculated. Correlations that make electrons heavier are left out.", "The remaining notes are on the crystal's structure and ground state.", "r²SCAN puts grey tin, the reference for Sn, about 0.1 eV per atom too far below white tin, the metal (against the real difference in Mehl et al., arXiv:2010.07168). So a metal's formation energy can be about 0.1 eV too high for each Sn atom, as our fit to measured intermetallics also finds, with a wide scatter. That changes its energy above the hull only where elemental Sn is a competing phase."], "values": {"plasma_frequency_eV": 6.53, "rms_fermi_velocity_1e5_m_per_s": 9.95, "resistivity_times_mean_free_path_1e-16_ohm_m2": 12.2, "lowest_plasma_frequency_eV": 6.3, "highest_plasma_frequency_eV": 6.92, "resistivity_times_mean_free_path_along_best_axis_1e-16_ohm_m2": 11.1, "resistivity_times_mean_free_path_along_worst_axis_1e-16_ohm_m2": 12.9}, "structure": {"cell": {"a": 6.2, "b": 17.702, "c": 5.644, "beta": 96.55}, "sites": [["Mg", "4e", 0, 0.2025, 0.25], ["In", "8f", 0.2485, 0.0413, 0.2492], ["In", "8f", 0.2493, 0.137, 0.7474], ["Sn", "4e", 0, 0.7017, 0.25]], "relaxed_in": "r²SCAN", "starting_structure": "a calculated one from the Alexandria database"}, "ground_state": {"method": "r²SCAN", "program": "dft", "energy_above_hull_meV_per_atom": 69, "magnetic_order": "none"}, "notes_on_the_results": {"notes": ["The plasma frequency is 6.92 eV at 22° from the normal to the ab plane, 6.36 at 17° from [10−1] and 6.30 along b, with a root mean square of 6.53. On their own k-mesh, these sums have 0.42 states per eV and atom at the Fermi level.", "The resistivity times λ is 11.1 × 10⁻¹⁶ Ω m² at 19° from [101], 12.8 at 14° from [10−1] and 12.9 along b, with a harmonic mean of 12.2."]}, "run_times": {"this_property": ["r²SCAN single point with band energies, 18 runs (12 atoms, 135 k-points): from 12 s (bands at 78 k-points) to 92 s (bands at 1,962 k-points) on 16 vCPUs, summing to 15 min.", "BoltzTraP2, band interpolation and Boltzmann transport, 4 runs (12 atoms, 9 bands): from 12 s (78 irreducible k-points) to 24 s (1,406 irreducible k-points) on 4 vCPUs (AMD EPYC), summing to 67 s.", "BoltzTraP2, band interpolation and Boltzmann transport, 2 runs (12 atoms, 9 bands): 54 s (4,289 irreducible k-points) and 8.0 min (11,771 irreducible k-points) on 32 vCPUs (Intel Xeon).", "Together these used 8.8 vCPU-hours."]}}